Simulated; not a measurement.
{"formula": "ZnBeSe2", "space_group": "Pna2_1", "property": "band gap", "method": {"name": "HSE06, without phonons or spin–orbit coupling, but for the values that name the coupling", "program": "dft", "known_error": "In our tests on 150 semiconductors to which it gave 1 to 4 eV, HSE06 missed the measured gap by 0.3 eV on average, and was up to about 1 eV too narrow in ionic ones."}, "notes": ["The change that spin–orbit coupling makes to the gap is from HSE06 made self-consistent with it.", "In our tests on 16 gaps under 4 eV, HSE06 with the coupling was 0.2 eV narrower than measured on average, and it can be 1 eV narrower in an ionic crystal."], "values": {"band_gap_eV": 3.64, "gap_type": "direct", "valence_top_at": "Γ", "conduction_bottom_at": "Γ", "least_direct_gap_eV": 3.64, "band_gap_with_spin_orbit_eV": 3.5, "least_direct_gap_with_spin_orbit_eV": 3.5}, "structure": {"cell": {"a": 6.584, "b": 7.651, "c": 6.283}, "sites": [["Zn", "4a", 0.0872, 0.1239, 0], ["Be", "4a", 0.0776, 0.6255, 0.0015], ["Se", "4a", 0.0683, 0.6108, 0.6435], ["Se", "4a", 0.0976, 0.1392, 0.6108]], "relaxed_in": "r²SCAN", "starting_structure": "a calculated one from the Alexandria database"}, "ground_state": {"method": "r²SCAN", "program": "dft", "energy_above_hull_meV_per_atom": 13, "band_gap_eV": 3.17, "magnetic_order": "none"}, "run_times": {"this_property": ["HSE06 single point with band energies (16 atoms, 3×3×3 k-mesh, bands at 3 k-points): 33 s on 16 vCPUs (AMD EPYC).", "r²SCAN+SOC single point with band energies (16 atoms, 24 k-points, with a search for the band edges over many further k-points): 28 s on 16 vCPUs (AMD EPYC).", "HSE06+SOC single point (16 atoms, 3×3×3 k-mesh): 2.5 min on 16 vCPUs (AMD EPYC).", "Together these used 55 vCPU-minutes."]}}